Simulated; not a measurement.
{"formula": "Ba5AgP", "space_group": "P2_1/m", "property": "Bader charges", "method": {"name": "r²SCAN, with Bader's analysis of the density", "program": "our DFT code", "known_error": "In our tests on over 100 crystals, our DFT code's and VASP's mean charges of an element differed by 0.01 e in the median, and by about 0.3 e at most, in perchlorates, where our DFT code's match a calculation with all the electrons."}, "notes": ["Sites are numbered by element in the order of the structure's list, and are given only where an element's atoms differ by 0.05 e or more.", "A Bader charge is not an oxidation state: in a salt it's usually smaller, and in an alloy it also counts how the atoms share the space.", "Our own script averages the atoms' charges, and gives any maximum of the density on a bond between two like atoms of a non-metal or metalloid to those atoms.", "The remaining notes are on the crystal's structure and ground state.", "r²SCAN can give a metal moments that are too large, or that the real one lacks, and can choose the wrong order."], "caution": "Some of these results are doubtful; see the notes after them.", "structure": {"cell": {"a": 9.206, "b": 4.845, "c": 14.636, "beta": 91.71}, "sites": [["Ba", "2e", 0.0771, 0.25, 0.1691], ["Ba", "2e", 0.3624, 0.25, 0.7792], ["Ba", "2e", 0.3652, 0.25, 0.3665], ["Ba", "2e", 0.6835, 0.25, 0.9894], ["Ba", "2e", 0.8544, 0.25, 0.4284], ["Ag", "2e", 0.9238, 0.25, 0.661], ["P", "2e", 0.43, 0.25, 0.1391]], "relaxed_in": "r²SCAN", "starting_structure": "a calculated one from the Alexandria database"}, "values": {"mean_charges_e": null}, "ground_state": {"method": "r²SCAN", "program": "our DFT code", "energy_above_hull_meV_per_atom": 43, "magnetic_order": "ferromagnetic", "kind_of_order_is_decided_in_this_method": false}, "notes_on_the_results": {"notes": ["A run for this analysis departs from the ground state's: a moment differs by 1.17 μB. So one of the two isn't converged, or they are in different states. For that reason its figures, which follow, don't count as the crystal's values.", "Bader charges, in e, as each element's mean: Ba +0.72, Ag −1.63 and P −1.97.", "Where an element's atoms differ, their charges by site are: Ba1 +0.58, Ba2 +0.63, Ba3 +0.72, Ba4 +1.03 and Ba5 +0.63.", "The atoms' regions have mean volumes, in Å³, of: Ba 46.3, Ag 51.4 and P 43.2.", "The remaining notes are on the crystal's structure and ground state.", "The magnetic order is undecided, since a rougher run with opposed spins, which are slight within the atomic spheres, ended near or below parallel spins and wasn't followed up."]}, "run_times": {"this_property": ["Our DFT code, r²SCAN single point with Bader charges (14 atoms, 150 k-points, spin-polarised): 22 min on 16 vCPUs (AMD EPYC)."]}}